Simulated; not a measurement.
{"property": "core-level binding energies and their shifts (XPS)", "surface": "amorphous SiO₂ with 4.1 F per nm²", "species": "butanal (butanal), after a reaction on the surface. Its O is bonded to 1 Si of the surface; 1 of its C is bonded to 1 O of the surface. It has gone into one of the slab's bonds. Within the slab 1 Si–O bond opened.", "structure_from": "r²SCAN+rVV10 in our DFT code relaxed it, after a search with a learned potential. That search was for the whole adsorbate and met this product on the way, so other products may lie lower, and the barrier to it wasn't calculated. In that functional it lies at -1.17 eV from the clean slab and the free adsorbate.", "series": ["Core levels of the products of the adsorption of aldehydes and ketones on amorphous SiO₂ with 4.1 F per nm², changing the groups on the carbonyl", "Core levels of the products of the adsorption of butanal on amorphous SiO₂, changing how the surface is ended"], "slab": "The slab was cut from a glass that the learned potential PET-MAD-S 1.6 quenched from the melt, and that r²SCAN+rVV10 relaxed to zero stress. Its lower part is held, and the cut bonds there are capped with H or OH. That potential chose which silanols to condense, and annealed the top, and r²SCAN+rVV10 then chose among several forms. F took the place of every silanol's OH, and one Si bears two. Here its cell has 55 O, 29 Si, 14 H, 6 F and 4 C in all, on 1.45 nm², which makes 0.69 of the added species per nm². This is one patch of 1.5 nm² of one glass, whose sites differ from each other and from other patches'. It has strained small rings, and hollows about 5 Å deep. Its highest filled level lies at its back. The clean face is metastable, as a rearranged form of a slab of 95 atoms lies about 1.6 eV lower in r²SCAN+rVV10.", "definition": "A binding energy is the energy that takes one electron out of that atom's core shell, with the other electrons relaxed and the nuclei held, as in the main line of an X-ray photoelectron spectrum (XPS). It counts from the clean face's vacuum level, with the substrate's own lines held where they are on the clean face, as spectra are aligned in practice. A measured spectrum counts from the sample's Fermi level, and so lies several eV lower, so it's the distances between the lines here, the substrate's included, that compare with one. A shift is this line less the other, so that a positive one is a higher binding energy. Its initial-state part is the change in the depth of the shell's Kohn–Sham level without a hole, and its final-state part is the rest, which is negative where the hole is better screened. Satellites, multiplets and vibrations are left out.", "method": "Plane-wave PAW DFT in VASP 6.6.1, in r²SCAN, HSE06 and PBEsol, all on that one structure, with a cutoff of 450 eV, real-space projectors, Gaussian smearing of 0.05 eV, the Γ point, and the Coulomb kernel cut off across the vacuum. The PAW files are O, Si_GW, H, F and C. Each energy is the difference of two self-consistent total energies, with and without the hole (ΔSCF). The hole is spherical and has no spin, and the rest of the core is frozen. The runs have no spin. The electron leaves the slab. Our own classical correction turns the thin slab, with a hole in every cell, into a thick solid with one hole. It treats the hole as a charge in a layered dielectric (after Komsa and Pasquarello, Phys. Rev. Lett. 110, 095505, 2013), whose permittivity is the slab's own answer to a field in r²SCAN. With a hole the bands' fillings are held, with few or no empty bands, so VASP's warnings of too few bands and of their order are expected. The energy is minimised until a step gains under 3 meV, or for at most 16 steps (twice, if those still gain over 30), in PBEsol from the ground state's orbitals, and then in each other functional from the last one's. That aims at the state which grows out of the ground state, though where the hole pulls an empty level down, electrons can drift into it. Charges are Bader's, from critic2, and count the hole's own. They're only a rough guide to a shift, since a hole makes its atom's basin swell, and the border between two atoms of one element moves easily. So a species' gain of Bader electrons overstates what the hole draws from the slab, most of all where its atom is bonded to the surface. A bond here is a distance within about 0.4 Å of the sum of two covalent radii.", "scale": "The calculation gives only differences, so each functional is made to match one measured line of each element, which no shift depends on: O 1s at 539.9 eV in H2O gas (as given by Ozaki et al., 2016); C 1s at 290.84 eV in CH4 gas (as given by Wang and Chong, 2025); Si 2p3/2 at 107.1 eV in SiH4 gas (our estimate from the 107.3 eV that Ozaki et al., 2016 give for Si 2p, which we take for the doublet's centre).", "known_errors": "Our lab check was on OH, water and small molecules on oxides, half of them on TiO₂. r²SCAN missed 14 measured shifts between two lines of one element in one sample by 0.30 eV on average, or 11% of their mean size (HSE06 by 0.31 eV and PBEsol by 0.29 eV), and by 1.1 at most, and had the right sign in 14 of the 14 of 0.2 eV or more. It missed 4 distances between lines of unlike elements by 0.34 eV on average, or 0.16% (HSE06 by 0.26 eV and PBEsol by 0.53 eV), and by 0.5 at most. That met our own marks. It had no case like this one, with such a species on this sort of substrate, so these values' errors may be larger. On the molecules by which we chose the PAW files, r²SCAN's shifts differed on average from those of all-electron PySCF, whose whole core relaxes, by 0.03 eV for O (2%; 8 molecules; 0.05 eV in the final-state part alone), 0.05 eV for C (1%; 10 molecules; 0.03 eV in the final-state part alone) and 0.18 eV for Si (7%; 6 molecules; 0.11 eV in the final-state part alone). In tests on a few insulators and semiconductors, a line moved by 0.03 eV on average and 0.16 at most with the holes twice as far apart, at the same coverage (21 holes, in PBEsol); by 0.03 eV on average and 0.10 at most with a thicker slab (9 holes, in PBEsol); by 0.01 eV on average and 0.08 at most with a finer k-mesh (15 holes, in PBEsol); by 0.03 eV on average and 0.13 at most with a cutoff of 600 eV and exact projectors (9 holes, in r²SCAN). Between our thin slabs of one compound, the distance of the substrate's own lines from each other varies by up to about 0.4 eV (0.7 in SrTiO₃). No shift of a surface species from a free molecule was checked against measurements, and such a one also has the error of the face's vacuum level. The lines are for this coverage, and include the field of the species in the other cells. In three PBEsol tests outside metals, a quarter of the coverage moved a line by 0.14 to 0.37 eV, or 14 to 27% of the species' change to the vacuum level. A line also depends on its structure: bonds 0.02 Å shorter moved one molecule's Hf 4f by 0.22 eV.", "substrate": {"about": "Its own lines are of a hole on one atom near the clean slab's middle, which is only 5 Å under its outermost atoms, moved by their initial-state shifts to the mean of that element's atoms there.", "binding_energy_eV": {"Si 2p3/2": {"r²SCAN": 109.51, "HSE06": 109.57, "PBEsol": 109.25}, "O 1s": {"r²SCAN": 538.8, "HSE06": 538.8, "PBEsol": 538.77}}, "standard_deviation_of_those_atoms'_levels_in_r²SCAN_eV": {"Si": 0.17, "O": 0.17}, "electronic_permittivity_in_the_slab's_middle_in_r²SCAN": 2.3, "change_of_the_vacuum_level_from_the_clean_face's_in_r²SCAN_eV": -0.33}, "lines": [{"line": "O 1s", "atom": "O1", "which_is": "O in C4H8O, bonded to C, and to Si of the surface", "atoms_like_it_with_itself": 1, "bond_lengths_ang": {"C": [1.41], "surface Si": [1.6]}, "height_over_the_clean_face's_outermost_heavy_atom_ang": -1.2, "binding_energy_eV": {"r²SCAN": 538.42, "HSE06": 538.43, "PBEsol": 538.45}, "shifts": [{"from": "the substrate's own line", "eV": {"r²SCAN": -0.38, "HSE06": -0.37, "PBEsol": -0.33}, "initial-state_part_in_r²SCAN_eV": -0.31, "final-state_part_in_r²SCAN_eV": -0.07}, {"from": "free butanal's O bonded to C", "eV": {"r²SCAN": 0.22, "HSE06": 0.23, "PBEsol": 0.16}, "initial-state_part_in_r²SCAN_eV": 1.2, "final-state_part_in_r²SCAN_eV": -0.98}], "in_r²SCAN": {"bader_charge_without_and_with_the_hole_e": [-1.4], "species'_gain_of_bader_electrons_with_the_hole": 0.26, "correction_for_the_hole's_images_already_included_eV": 2.26}}, {"line": "C 1s", "atom": "C2", "which_is": "C in C4H8O, bonded to H, O and C, and to O of the surface", "atoms_like_it_with_itself": 1, "bond_lengths_ang": {"H": [1.1], "O": [1.41], "C": [1.51], "surface O": [1.41]}, "height_over_the_clean_face's_outermost_heavy_atom_ang": -0.9, "binding_energy_eV": {"r²SCAN": 294.21, "HSE06": 294.33, "PBEsol": 294.1}, "shifts": [{"from": "free butanal's C bonded to H, O and C", "eV": {"r²SCAN": 0.56, "HSE06": 0.55, "PBEsol": 0.51}, "initial-state_part_in_r²SCAN_eV": 1.84, "final-state_part_in_r²SCAN_eV": -1.28}], "in_r²SCAN": {"bader_charge_without_and_with_the_hole_e": [1.05, -0.01], "species'_gain_of_bader_electrons_with_the_hole": 0.61, "correction_for_the_hole's_images_already_included_eV": 2.29}}, {"line": "C 1s", "atom": "C3", "which_is": "C in C4H8O, bonded to 2 H and 2 C", "atoms_like_it_with_itself": 2, "bond_lengths_ang": {"H": [1.09, 1.09], "C": [1.51, 1.52]}, "height_over_the_clean_face's_outermost_heavy_atom_ang": 0.2, "binding_energy_eV": {"r²SCAN": 290.35, "HSE06": 290.39, "PBEsol": 290.36}, "shifts": [{"from": "free butanal's C bonded to 2 H and 2 C (the one at 291.14 eV in r²SCAN, 1.50 and 1.52 Å from its heavy neighbours)", "eV": {"PBEsol": -0.82}, "initial-state_part_in_r²SCAN_eV": 0.06, "final-state_part_in_r²SCAN_eV": -0.85}], "in_r²SCAN": {"bader_charge_without_and_with_the_hole_e": [0.06, -1.04], "species'_gain_of_bader_electrons_with_the_hole": 0.15, "correction_for_the_hole's_images_already_included_eV": 2.39}}, {"line": "C 1s", "atom": "C4", "which_is": "C in C4H8O, bonded to 3 H and C", "atoms_like_it_with_itself": 1, "bond_lengths_ang": {"H": [1.09, 1.09, 1.09], "C": [1.52]}, "height_over_the_clean_face's_outermost_heavy_atom_ang": 2.7, "binding_energy_eV": {"r²SCAN": 290.53, "HSE06": 290.54, "PBEsol": 290.51}, "shifts": [{"from": "free butanal's C bonded to 3 H and C", "eV": {"r²SCAN": -0.27, "HSE06": -0.25, "PBEsol": -0.31}, "initial-state_part_in_r²SCAN_eV": 0.31, "final-state_part_in_r²SCAN_eV": -0.58}], "in_r²SCAN": {"bader_charge_without_and_with_the_hole_e": [-0.03, -1.09], "species'_gain_of_bader_electrons_with_the_hole": 0.08, "correction_for_the_hole's_images_already_included_eV": 2.63}}, {"line": "O 1s", "atom": "O5", "which_is": "surface O bonded to Si, and to C of the species", "atoms_like_it_with_itself": 1, "bond_lengths_ang": {"Si": [1.61], "species C": [1.41]}, "height_over_the_clean_face's_outermost_heavy_atom_ang": -2.1, "binding_energy_eV": {"r²SCAN": 538.39, "HSE06": 538.39, "PBEsol": 538.41}, "shifts": [{"from": "the substrate's own line", "eV": {"r²SCAN": -0.41, "HSE06": -0.41, "PBEsol": -0.36}, "initial-state_part_in_r²SCAN_eV": -0.19, "final-state_part_in_r²SCAN_eV": -0.22}], "in_r²SCAN": {"bader_charge_without_and_with_the_hole_e": [-1.41], "correction_for_the_hole's_images_already_included_eV": 2.2}}, {"line": "Si 2p3/2", "atom": "Si6", "which_is": "surface Si bonded to F and 2 O, and to O of the species", "atoms_like_it_with_itself": 1, "bond_lengths_ang": {"F": [1.57], "O": [1.6, 1.61], "species O": [1.6]}, "height_over_the_clean_face's_outermost_heavy_atom_ang": -1.2, "binding_energy_eV": {"r²SCAN": 109.42, "HSE06": 109.5, "PBEsol": 109.16}, "shifts": [{"from": "the substrate's own line", "eV": {"r²SCAN": -0.08, "HSE06": -0.07, "PBEsol": -0.09}, "initial-state_part_in_r²SCAN_eV": -0.29, "final-state_part_in_r²SCAN_eV": 0.21}], "in_r²SCAN": {"bader_charge_without_and_with_the_hole_e": [3.24, 3.54], "correction_for_the_hole's_images_already_included_eV": 2.23}}], "agreement_of_the_functionals": {"shifts_whose_sign_they_agree_on": 6, "shifts_whose_sign_they_disagree_on": 0, "other_shifts_within_0.1_eV_of_zero_in_one_or_more": 1, "their_mean_span": "0.05 eV, or 12% of the shifts' mean size"}, "clean_face's_top_atoms'_binding_energies_in_r²SCAN_eV": ["Si bonded to F and 3 O, 1.6 Å deep: 109.78", "O bonded to 2 Si, 2.7 Å deep: 538.83", "Si bonded to 2 F and 2 O, 1.5 Å deep: 110.30", "Si bonded to 4 O, 2.1 Å deep: 109.64"], "structure": {"about": "In Å, with z along the outward normal. The atoms with lines are numbered, and the rest of the species and the slab's nearest atoms follow.", "cell_ang": [[12.048, 0.0, 0.0], [-0.184, 12.041, 0.0], [0.0, 0.0, 24.0]], "atoms": ["O1 0.00 0.00 0.00", "C2 0.98 -0.99 0.24", "C3 0.54 -1.85 1.40", "C4 -0.06 -1.94 3.84", "O5 1.09 -1.77 -0.93", "Si6 0.20 1.59 -0.01", "C 0.29 -1.04 2.67", "H -0.25 -1.36 4.75", "H 0.75 -2.64 4.06", "H -0.95 -2.53 3.63", "H -0.53 -0.33 2.49", "H 1.18 -0.44 2.91", "H -0.37 -2.37 1.09", "H 1.31 -2.59 1.58", "H 1.95 -0.50 0.45", "F 1.23 2.03 1.09", "O -1.22 2.28 0.29", "Si 2.10 -1.75 -2.19", "O 0.79 2.07 -1.43", "O 2.67 -4.08 0.36", "F -2.43 -1.39 0.11", "O 1.27 -2.14 -3.52", "O 3.25 -2.88 -1.95", "O 2.77 -0.30 -2.42", "O 0.21 -4.99 -0.03", "O -1.17 -1.39 -2.83", "Si -2.77 2.45 -0.10", "Si 0.60 2.51 -2.96", "F -2.29 -4.76 0.49", "Si -0.30 -2.44 -3.68", "Si 1.77 -5.36 -0.05", "Si 3.87 -3.60 -0.63", "O -1.91 1.08 -2.74", "O -0.59 -3.92 -3.13", "O 4.85 -2.49 0.01"]}, "run_times": ["the ground state of a slab in VASP, in PBEsol and then r²SCAN and then HSE06, with its answer to a field (108 atoms): 1,083 s on 16 vCPUs (AMD EPYC).", "a core hole of a slab in VASP, in PBEsol and then r²SCAN and then HSE06, 6 runs (108 atoms): 483 to 786 s each on 16 vCPUs (AMD EPYC, Intel Xeon)."]}